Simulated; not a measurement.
{"formula": "Sr2ZnWO6", "space_group": "P2_1/c", "property": "point defect", "of": {"defect": "W on Zn's site"}, "method": {"name": "r²SCAN supercell at one k-point, searched from several starting structures in PBEsol, relaxed in VASP, given its energies by single points in our DFT code, corrected for its size, and set against HSE06's band edges", "program": "VASP 6.6.1 for the supercells' structures, with our DFT code for their energies, our DFT code for the band edges and the permittivity, and pydefect 0.10.1 for the correction", "known_error": "This sort of defect wasn't checked systematically, but donors' levels deeper than 0.1 eV were 0.4 eV from measured ones on average, and anion vacancies' 0.6 eV; formation energies were 0.5 eV off for Schottky and Frenkel pairs, nearly all in halides, and a like calculation of neutral oxygen vacancies was 0.8 eV off. All those tests but the oxygen vacancies' had VASP's energies for the supercells, and not our DFT code's. The cells weren't relaxed again in our DFT code, which would usually change the energies only slightly. A capture's relaxation and emission peak are more sensitive to that."}, "notes": ["Charges from +4 to −2 were calculated, in a supercell of 80 atoms whose images lie 11.2 Å apart. There, at one mean-value k-point, away from Γ, VASP relaxed 27 defect structures with PBEsol, and then, with r²SCAN, the best at each charge that the defect held. A relaxation stops, often at its first step in the second functional, once it is predicted to gain under 4 meV more in the first or 8 meV in the second, and that gain is counted. One that runs out of steps may have up to 50 meV left. The size correction (after Kumagai and Oba) uses a static permittivity of 25 to 32 by axis.", "Where W has a partly filled d or f shell, its levels are less sure, since r²SCAN misplaces such a shell.", "The remaining notes are on the crystal's structure and ground state.", "In a wide-gap oxide of Ti, V, Nb, Ta, Mo or W, the gap in r²SCAN is typically 0 to 15% below the measured edge of absorption, by our tests.", "With spin–orbit coupling a gap in r²SCAN is usually too narrow, so it needn't be nearer the real one than the gap without."], "caution": "Some of these results are doubtful; see the notes after them.", "structure": {"cell": {"a": 5.627, "b": 5.607, "c": 9.713, "beta": 125.35}, "sites": [["Sr", "4e", 0.2524, 0.017, 0.7495], ["Zn", "2a", 0, 0, 0], ["W", "2d", 0.5, 0, 0.5], ["O", "4e", 0.2077, 0.0063, 0.2609], ["O", "4e", 0.2666, 0.7173, 0.0273], ["O", "4e", 0.3125, 0.2373, 0.0279]], "relaxed_in": "r²SCAN", "starting_structure": "a measured one from the Crystallography Open Database"}, "values": {"host_band_gap_eV": 4.58, "stable_charges": [4, 1, 0, -1, -2], "further_charges_may_be_stable": true, "transition_levels": [{"charges": "+4/+1", "above_valence_band_eV": null, "below_conduction_band_eV": null}, {"charges": "+1/0", "above_valence_band_eV": 4.08, "below_conduction_band_eV": 0.51}, {"charges": "0/-1", "above_valence_band_eV": 4.14, "below_conduction_band_eV": 0.44}, {"charges": "-1/-2", "above_valence_band_eV": 4.2, "below_conduction_band_eV": 0.39}], "formation_energy_with_fermi_level_at_valence_band_top_eV": {"+4": null, "+3": -8.9, "+2": -5.28, "+1": -1.68, "0": 2.4, "-1": 6.54, "-2": 10.73}, "formation_energy_with_fermi_level_in_mid_gap_eV": null, "growth_for_these_energies": {"favours_the_defect": "most", "chemical_potentials_from_elements_at_0_K_eV": {"W": -0.95, "Zn": 0.0}, "in_equilibrium_with": ["elemental Zn", "solid Sr₂WO₅ from our own calculations", "solid SrWO₄ from the Materials Project"]}, "opposite_growth": {"chemical_potentials_from_elements_at_0_K_eV": {"W": -8.28, "Zn": -2.17}, "in_equilibrium_with": ["O₂ gas at 1000 K and 1 bar", "solid ZnO from the Materials Project", "solid Sr₃WO₆ from the Materials Project"], "adds_to_formation_energy_eV": 5.15}, "unpaired_electrons": {"+4": 0, "+1": 3, "0": 2, "-1": 1, "-2": 0}, "capture_of_a_carrier": {"charge_before": 1, "captures": "hole", "zero_phonon_line_eV": 3.6, "relaxation_energy_eV": 0.66, "mean_phonon_energy_meV": 64, "huang_rhys_factor": 10.4, "classical_barrier_to_nonradiative_capture_eV": 3.28, "emission_peak_if_radiative_eV": 2.94, "emission_width_at_300_K_eV": 0.53}}, "ground_state": {"method": "r²SCAN", "program": "our DFT code", "energy_above_hull_meV_per_atom": 0, "magnetic_order": "none"}, "notes_on_the_results": {"notes": ["The perfect crystal gains by a distortion that a defect or a carrier set off in another calculation, so it is probably unstable at 0 K, and these numbers are for the undistorted form.", "Aligned by the mean electrostatic potential, HSE06's valence-band top lies 0.88 eV below r²SCAN's, and its conduction-band bottom 0.37 eV above r²SCAN's, whose gap is 3.32 eV with the supercell's settings. These values leave out spin–orbit coupling, which narrows the ground state's gap by 0.10 eV. Unless it is said below, a deep level stays put while those edges move, so its depth changes by that edge's shift.", "The formation energies and levels are from single points in our DFT code with r²SCAN, at the same k-point, on the structures that VASP relaxed: the perfect cell's and the defect's at charges of +4, +3, +2, +1, 0, −1 and −2. The elements' energies are our DFT code's too, as the chemical potentials are. The structures, the spins, the orbitals that decide which states count and the relaxation that follows a capture are VASP's. So are r²SCAN's own gap and band edges above, and the energy by which the perfect crystal traps a carrier, which therefore compares only roughly with the energies here.", "A charge between +4 and +1 may be stable too.", "At a charge of +4, it has 6 O at 1.93 Å, where Zn had 6 O at 2.09 Å. At a charge of +1, with three unpaired electrons and 58% of the atoms' spin on one W, it has 6 O at 2.02 Å, where Zn had 6 O at 2.09 Å. At a charge of 0, with two unpaired electrons and 67% of the atoms' spin on one W, it has 6 O at 2.02 Å, where Zn had 6 O at 2.09 Å. At a charge of −1, with one unpaired electron and 57% of the atoms' spin on one W, it has 6 O at 2.02 Å, where Zn had 6 O at 2.09 Å. At a charge of −2, it has 6 O at 2.02 Å, where Zn had 6 O at 2.09 Å.", "At a charge of +1 the defect can capture a hole from the valence-band top, which frees 3.60 eV. The atoms then move, by 1.9 amu^½ Å in mass-weighted distance, and give 0.66 eV to phonons, so the emission peaks at 2.94 eV. Of that relaxation, 0.40 eV is the correction for the cell's size, mostly for the ions' polarisation beyond it. The motion and its forces are only those within the cell. By the forces that set off that motion, the phonons' mean energy is 64 meV, and so the Huang–Rhys factor is 10. That makes the band 0.48 eV wide at half its height in the cold, and 0.53 eV at 300 K. The two states' parabolas cross 3.3 eV up, which is the classical barrier to capture without light. Any error in HSE06's gap passes into these energies. This capture is at the level (+2/+1), 3.60 eV above the valence-band top and 0.98 eV below the conduction-band bottom. That isn't among the levels above, since the state at a charge of +2 misses being stable by 0.03 eV where it comes nearest. In that state, with two unpaired electrons and 61% of the atoms' spin on one W, it has 6 O at 1.98 to 2.02 Å, where Zn had 6 O at 2.09 Å. Stiff modes rule the phonons' mean energy, so the Huang–Rhys factor is a lower bound. This isn't the light of a transition within W's own d or f shells, which wasn't calculated. The hole is taken from its band's edge, though by this method it first traps itself in this crystal, by 0.48 eV, which would lower the zero-phonon line by as much. In our tests in GaN, this method's emission peaks were 0.15 to 0.9 eV too low.", "O₂ is taken as no richer than at 1000 K and 1 bar, and all else is at 0 K. With the Fermi level near enough to the valence-band top its energy is below zero, so it would form until it had pushed the Fermi level back.", "By this method, the last electron at a charge of −1 and −2 is bound hardly more deeply, if at all, than one that traps itself in the perfect crystal, which gains 0.57 eV with its self-interaction avoided. So it may belong or pass to the host, and those charges may not be stable. The charges 0 and −1 are stable by 0.03 eV at most, which is within this method's error, so they may not all be stable. Each charge's spin was chosen at a k-point that splits degenerate levels, and in PBEsol unless another came close there, so a higher one may be the true one. Only the nearest neighbours are listed, so longer bonds may be left out. In such a compound of W, HSE06's gap may be too wide as well as too narrow, and the levels' depths err with it. The edges' error also passes into the formation energies of charged states, and of those with a shallow or localised carrier.", "At one or more charges, the potentials at the distant atoms, on which the correction for the supercell's size is aligned, disagree among themselves. So that correction is unusually uncertain there, and the values that it's likeliest to spoil aren't given."]}, "run_times": {"this_property": ["Our DFT code, r²SCAN single point, 9 runs: from 8 s (20 atoms, 36 k-points) to 2.3 min (80 atoms, 1 k-point, charged cell) on 4 vCPUs, summing to 11 min.", "Our DFT code, HSE06 single point with band energies (20 atoms, 24 k-points, bands at 6 k-points): 1.9 min on 16 vCPUs (AMD EPYC).", "Our DFT code, r²SCAN single point with band energies (20 atoms, 80 k-points, bands at 4 k-points): 14 s on 4 vCPUs (AMD EPYC).", "Our DFT code, r²SCAN DFPT Γ-point phonons, permittivity and Born charges with their ground state (20 atoms, 36 k-points, further k-points of its own for the field's response): 29 s on 16 vCPUs (AMD EPYC).", "pydefect, finite-size charge corrections, 29 runs: 2 to 3 s each on 4 vCPUs, summing to 61 s.", "Its runs, timed or not, include those on the perfect crystal, and any on an element, but not those behind its hull of competing phases."]}}